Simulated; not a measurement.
{"formula": "TiO2", "space_group": "I4_1/amd", "property": "band gap's change with temperature", "method": {"name": "the non-adiabatic theory of Allen, Heine and Cardona, with r²SCAN's electrons and harmonic phonons from displaced atoms in a supercell, and a learned potential's thermal expansion", "program": "VASP 6.6.1, with our DFT code for the Born charges, the electronic permittivity and the expansion's effect on the gap; UPET 0.3.1 for the learned potentials; phonopy 4.13.0 to test the phonons; and our own scripts for the force constants, the longest polar waves, Fröhlich's estimate and the expansion", "known_error": "In our tests on tetrahedral group IV, III–V and II–VI semiconductors, 12 slopes near 300 K were typically 12% off measurement, mostly too gentle, and 15 zero-point shifts 40% off (most against the values in Miglio et al., arXiv:2011.12765), mostly too large in size, but other crystals may err far more: in LiH the method missed nearly all of the gap's measured fall from 0 to 300 K."}, "notes": ["The thermal expansion is by the quasi-harmonic approximation to first order, in the learned potential PET-OMAD, on a structure that the potential relaxed and DFT didn't. Its strains are put on the cell that is given, and DFT gives their effect on the gap.", "Such potentials' expansions are typically 10 to 20% off measurement, and sometimes far more, and they often err on which axis expands more.", "The phonons were calculated in one supercell, of 96 atoms and with one wave vector for its electrons, and interpolated to a mesh of 22×22×22, with a correction for longer polar waves.", "A broadening of the levels by 20 meV leaves the polar phonons' part of the slope unsure by about 20%, and usually too steep.", "Each shift, and each change of the cell, is from the static crystal, whose atoms are at rest. A band edge's shift is positive upward in energy. The edges' wave vectors are the ground state's, and a real or warm crystal may order its valleys otherwise. Excitons, spin–orbit coupling and the phonons' anharmonicity are left out.", "Fröhlich's binding, αħω, is what the field of the polar phonons alone would give a carrier at its band edge, and is only for comparison. Its mass is the square of the mean of √m over directions and over the edge's bands, a polar phonon's energy from the edge.", "A band edge's k is in the reciprocal vectors of the cell that is given.", "The remaining notes are on the crystal's structure and ground state.", "The gap in r²SCAN is typically 20 to 30% too narrow, by our tests."], "caution": "Some of these results are doubtful; see the notes after them.", "values": {"slope_at_300_K_meV_per_K": null, "zero_point_shift_meV": null, "shift_at_300_K_meV": null}, "structure": {"origin_choice": 2, "cell": {"a": 3.778, "c": 9.584}, "sites": [["Ti", "4a", 0, 0.75, 0.125], ["O", "8e", 0, 0.25, 0.0823]], "relaxed_in": "r²SCAN", "starting_structure": "a measured one from the Crystallography Open Database"}, "measured": ["The measured band gap is 3.47 eV, an indirect gap, at 20 K, by angle-resolved photoemission, on a single crystal doped by oxygen vacancies, taken here to be of the form with space group I4_1/amd (Baldini et al., Nature Communications, 2017).", "A measured gap includes the effects of vibrations and of spin–orbit coupling, which usually narrow it, and an optical one is lower again by the exciton's binding. Where the gap is indirect, a value that isn't said to be direct or indirect may be the lowest direct gap."], "ground_state": {"method": "r²SCAN", "program": "our DFT code", "energy_above_hull_meV_per_atom": 0, "band_gap_eV": 2.53, "magnetic_order": "none"}, "notes_on_the_results": {"notes": ["No value is given.", "In r²SCAN a phonon branch is imaginary or nearly so between the wave vectors that were calculated.", "Either the crystal is close to a distortion or the interpolation fails, and harmonic averages can't be trusted.", "The run's numbers follow all the same, and may be far off.", "At a fixed lattice, zero-point motion moves the valence edge (at a point near k = (0.44, 0.44, 0)) by +263 meV and the conduction edge (at Γ) by −109, and so the gap by −372.", "At 300 K these are +293, −62 and −355 meV.", "For comparison, the long-range field of polar phonons alone would bind a hole by 226 meV (α = 2.3, with ⟨√m⟩² = 1.9 electron masses), and an electron by 143 meV (α = 1.5, with ⟨√m⟩² = 0.78 electron masses).", "That is Fröhlich's αħω, with ε∞ = 6.0, ε₀ = 39.7 and a mean polar phonon of 99 meV.", "The phonons' mean energy is 49 meV.", "The atoms' root mean square displacements along one axis at 0 and 300 K are, in pm: O 5.7 and 8.4; Ti 4.0 and 7.1.", "The expansion changes the volume by +0.82% at 0 K and +1.21% at 300 K, by which temperature it has changed a by +0.36% and c by +0.50%.", "That would move the gap by −9 meV at 0 K and −10 meV at 300 K, with a slope of −0.012 meV/K.", "A second learned potential, PET-MAD, gives its own expansion, likewise of a structure that it relaxed, which moves the gap by −14 meV at 0 K and −26 meV at 300 K, with a slope of −0.055 meV/K.", "In all, the gap lies −381 meV from the static crystal's at 0 K, and −365 meV at 300 K.", "Near 300 K it changes by −0.047 meV/K: −0.035 by vibrations and −0.012 by expansion.", "With the static gap of 2.53 eV in r²SCAN, that leaves 2.16 eV at 300 K.", "None of these shifts is settled.", "Halving that mesh moves the shifts at 0 and 300 K by 5 and 6 meV, and the slope by 0.00 meV/K.", "Some phonons come out imaginary or next to zero from the interpolation, and the imaginary ones are left out.", "In VASP's runs for the vibrations, the gap between the wave vectors of the ground state's edges is 2.55 eV before any shift."]}, "run_times": {"this_property": ["Our DFT code, r²SCAN single point, 8 runs (6 atoms): from 4 s (200 k-points) to 5 s (576 k-points) on 4 vCPUs, summing to 35 s.", "Our DFT code, r²SCAN DFPT permittivity and Born charges with their ground state (6 atoms, 200 k-points, 480-point k-mesh for the field's response in a reduced basis): 2.1 min on 4 vCPUs (AMD EPYC).", "The learned potential PET-OMAD, relaxation, and quasi-harmonic phonons in supercells (6-atom unit cell): 72 s on 4 vCPUs (AMD EPYC).", "Our DFT code, r²SCAN single point with band energies, 11 runs (6 atoms, 147 k-points): from 2 s to 5 s (both of those: bands at 53 k-points) on 4 vCPUs, summing to 33 s.", "The learned potential PET-MAD, relaxation, and quasi-harmonic phonons in supercells (6-atom unit cell): 1.9 min on 4 vCPUs (AMD EPYC)."]}}